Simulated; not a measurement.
{"formula": "Ba4Ti3O10", "space_group": "Fmm2", "property": "point defect", "of": {"defect": "interstitial O"}, "method": {"name": "HSE06 supercell at one k-point, with the atoms held where r²SCAN left them after a search in PBEsol, and corrected for its size", "program": "VASP 6.6.1, with our DFT code for the band gap and the permittivities, and pydefect 0.10.1 for the correction", "known_error": "This sort of defect wasn't checked systematically, but donors' levels deeper than 0.1 eV were 0.3 eV from measured ones on average, and anion vacancies' 0.5 eV."}, "notes": ["Charges from +4 to −2 were calculated, in a supercell of 85 atoms whose images lie 9.0 Å apart. There, at one mean-value k-point, away from Γ, VASP relaxed 22 defect structures with PBEsol, and then, with r²SCAN, the best at each charge that the defect held. A relaxation stops, often at its first step in the second functional, once it is predicted to gain under 4 meV more in the first or 8 meV in the second, and that gain is counted. One that runs out of steps may have up to 50 meV left. The size correction (after Kumagai and Oba) uses a static permittivity of 29 to 44 by axis.", "Each charge's spin was chosen at a k-point that splits degenerate levels, and in PBEsol unless another came close there, so a higher one may be the true one. Only its likeliest places were calculated, so a lower one may have been missed. Only the nearest neighbours are listed, so longer bonds may be left out.", "The remaining notes are on the crystal's structure and ground state.", "The gap in r²SCAN is typically 20 to 30% too narrow, by our tests."], "caution": "Some of these results are doubtful; see the notes after them.", "structure": {"cell": {"a": 5.701, "b": 29.168, "c": 5.722}, "sites": [["Ba", "8c", 0, 0.0677, 0], ["Ba", "8c", 0, 0.2016, 0.0016], ["Ti", "4a", 0, 0, 0.4855], ["Ti", "8c", 0, 0.1374, 0.4879], ["O", "8c", 0, 0.068, 0.5158], ["O", "8c", 0, 0.2036, 0.5152], ["O", "8d", 0.244, 0, 0.2691], ["O", "16e", 0.2446, 0.1369, 0.2669]], "relaxed_in": "r²SCAN", "starting_structure": "a calculated one from the Materials Project"}, "values": {"host_band_gap_eV": 3.84, "stable_charges": [2, 0, -2], "further_charges_may_be_stable": true, "transition_levels": [{"charges": "+2/0", "above_valence_band_eV": 0.36, "below_conduction_band_eV": 3.49}, {"charges": "0/-2", "above_valence_band_eV": 2.34, "below_conduction_band_eV": 1.5}]}, "ground_state": {"method": "r²SCAN", "program": "our DFT code", "energy_above_hull_meV_per_atom": 3, "magnetic_order": "none"}, "notes_on_the_results": {"notes": ["VASP then ran HSE06 on seven of the defect's structures and on the perfect cell, with the atoms held. Those are the states that were stable in r²SCAN or might become so, and the hybrid hasn't tested any other charge. The valence-band top is the perfect cell's highest level, moved by r²SCAN's step from its k-point to the true top, and the gap of 3.8 eV is HSE06's by our DFT code.", "A carrier is widely spread in the hybrid. In so small a cell its exchange with itself and the size correction then make its level too deep, so that isn't settled.", "A charge of +3 isn't counted, since its last carriers are probably the band's own, which only so small a cell holds near the defect.", "As the Fermi level rises through the gap, the defect's charge seems to go from +3 to +2, then 0, then −2. (+3/+2) isn't settled, and came out 0.08 eV above the valence-band top and 3.76 eV below the conduction-band bottom. (+2/0) lies 0.36 eV above the valence-band top and 3.49 eV below the conduction-band bottom. It takes more than one electron at once, but there the charge +1 lies 0.10 eV higher, so near that a negative U isn't shown. (0/−2) lies 2.34 eV above the valence-band top and 1.50 eV below the conduction-band bottom. It takes more than one electron at once (negative U), and there the charge −1 lies 0.37 eV higher.", "Counting from the valence-band top, the study from r²SCAN's energies, in the same gap, has (+2/0) at 0.30 eV; (0/−2) at 2.24 eV.", "At a charge of −2, it has 4 Ba at 2.41 Å and 4 O at 2.69 to 2.73 Å. At a charge of 0, it has 1 O at 1.46 Å. At a charge of +2, it has 2 O at 1.48 Å. At a charge of +3, with one unpaired electron and 40% of the atoms' spin on five O, it has 2 O at 1.47 Å.", "At a charge of +1, HSE06 leaves a force of 3.3 eV/Å, net of any in the perfect cell, on an atom of a localised state that misses being stable by 0.10 eV, so that state might gain up to some tenths of an eV by relaxing. At a charge of +3 a carrier has a wide orbital, which in so small a cell gains up to 0.11 eV too much by exchange with itself, so it may be bound that much less.", "That near the valence-band top, and at so high a charge, (+3/+2) may not lie in the gap at all, given the error of the correction for the cell's size.", "In the study in r²SCAN, the last hole at a charge of +2 is bound hardly more deeply, if at all, than one that traps itself in the perfect crystal, which gains 0.42 eV with its self-interaction avoided. So it may belong or pass to the host, and that charge may not be stable. In such a compound of Ti, HSE06's gap may be too wide as well as too narrow, and the levels' depths err with it."]}, "run_times": {"this_property": ["Our DFT code, r²SCAN single point (17 atoms, 40 k-points): 17 s on 4 vCPUs (AMD EPYC).", "Our DFT code, HSE06 single point with band energies (17 atoms, 49 k-points, bands at 4 k-points): 2.2 min on 16 vCPUs (AMD EPYC).", "Our DFT code, r²SCAN single point with band energies (17 atoms, 81 k-points, bands at 4 k-points): 24 s on 4 vCPUs (AMD EPYC).", "Our DFT code, r²SCAN DFPT Γ-point phonons, permittivity and Born charges with their ground state (17 atoms, 60 k-points, further k-points of its own for the field's response): 45 s on 16 vCPUs (AMD EPYC).", "pydefect, finite-size charge corrections, 29 runs: 2 to 3 s each on 4 vCPUs (AMD EPYC), summing to 72 s.", "Its runs, timed or not, include those on the perfect crystal, and the semilocal search for the defect's structures."]}}